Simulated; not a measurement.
{"title": "HBr breaking its H–Br bond, on bare Ti(0001)", "sort": "an etchant's dissociation", "process": "chemical etching, by neutral molecules or atoms in a vacuum, with no ions, light or solvent", "equation": "the surface + HBr(g) → Br (on 3 Ti) + H (on 3 Ti)", "notation": "A star marks an atom that is bound to the rest of the solid, a dot a dangling bond, and (g) one molecule or atom in the gas.", "surface": "bare Ti(0001).", "molecules": ["HBr, hydrogen bromide"], "series": [{"series": "A molecule breaks one of its bonds on a bare surface (the surface: bare Ti(0001))", "what_changes": "the etchant", "here": "HBr"}, {"series": "A molecule breaks one of its bonds on a bare surface (the etchant: HBr)", "what_changes": "the surface and its site", "here": "bare Ti(0001)"}], "method": {"slab": "The slab was cut from the bulk crystal, with 4 atomic layers. The lowest 2 are held at the bulk's places. For this record DFT relaxed all but the 32 held atoms of the slab's 64 (Ti₆₄), in a periodic cell of 11.71 by 11.71 Å at 120° (1.19 nm²) that is 25 Å high.", "dft": "Plane-wave PAW DFT, with a cutoff of 510 eV (around which the plane waves fade out), a 3×3 mesh of k-points centred on Γ, Gaussian smearing of 0.2 eV and a dipole correction. Each gas is one molecule in a box, at the same cutoff. Structures were converged on r²SCAN+rVV10's own forces, to 0.03 eV/Å unless a doubt says otherwise, by our optimiser, in which a learned potential only chooses the next point. Each energy is then a single point with a search for lower electronic states, magnetic ones included. That search keeps the metal's magnetic order.", "search": "Paths were searched with the potential PET-MAD (PET-MAD-S 1.6, learned from r²SCAN without spin), with D3(BJ) added. From 1 choice of reacting atoms it relaxed 80 poses with the bonds half made, tried to climb from 12 of them to saddles, and drove the bonds from 10 other starts, and found 10 paths, repeats included. One of the lowest paths was then tried in DFT. A lower path, or another reaction altogether, may exist. Any barrier between the gas and the path's start wasn't searched for in DFT. Beside those counts, a second search from 28 new starts, with another learned potential, offered DFT no further path. The lowest product was sought from poses of the whole gas, and then by 342 relaxations in another learned potential, with the fragments set down at random sites or as in like cases' products. DFT relaxed 3 of the forms that those searches gave. The times that are listed leave out those searches' runs on the potentials.", "zero_point_terms": "They are harmonic, from the vibrations of 4 atoms at and around the reacting bonds, with all the others held."}, "known_errors": ["This sort of step hasn't been checked against measurements. Where 17 saddles from the same search were set against experiments, mostly for small molecules on silicon and metals, r²SCAN+rVV10's energy from the gas was off by 0.38 eV on average (70% of their mean size), and too low in 16. In a related check of 14 measured bonds of H, O, Cl and I atoms to metals, r²SCAN+rVV10 overbound by a mean 12% (28% in the four with a halogen), where RPBE erred by 5%.", "In a random 44 steps with a whole barrier, a harder search from another seed moved that by a mean 0.04 eV (3%), and lowered no highest saddle by over 0.05 eV, but in two it found only a barrier 0.3 or 0.5 eV (5 or 48%) higher. Of eight with a partial or stray path, it lowered one by 1.05 eV (75% of those barriers' mean). Of 11 with no barrier, it gave a saddle in one. ", "Energies are electronic ones, extrapolated to no smearing, with no zero-point, thermal or entropy terms and no spin–orbit coupling. They hold for this slab and coverage, and the slab's size wasn't varied for this case."], "doubts": ["Some of these results are doubtful; see the notes after them."], "reacting_bonds": {"mechanism_searched": "One H–Br bond parts. The halves were drawn towards open atoms of the surface, but are free to end anywhere, or to part further.", "site_and_mechanism": "with Br drawn to Ti and H to Ti", "bonds_to_break": ["Br65–H66"], "pairs_that_the_search_drew_together": ["Ti49–Br65", "Ti50–H66"]}, "outcome": "No barrier was found along this path. DFT followed it downhill to the reacted state. It starts 0.23 eV below the reactants apart, with the gas's nearest atom 3.2 Å from one of the surface's. The lowest product found is another form of Br (on 3 Ti) + H (on 3 Ti).", "values": [{"quantity": "barrier from the path's start to its end", "definition": "No saddle was found, in r²SCAN+rVV10. The other methods didn't test that.", "eV": {"r²SCAN+rVV10": 0.0}}, {"quantity": "reaction energy", "definition": "The energy of the path's end less that of the reactants apart. It's negative where the step releases energy. The product is the minimum in which this path ends, and may not be the lowest.", "eV": {"r²SCAN+rVV10": -3.79, "rev-vdW-DF2": -3.64, "RPBE": -3.0}, "zero_point_term_to_add_eV": {"r²SCAN+rVV10": 0.05}}, {"quantity": "reaction energy to the lowest product found", "definition": "The energy of the same bond's splitting, to the lowest product of a separate search over sites and conformers, which a learned potential proposed and DFT relaxed. No path to that product was calculated. This case's series take this value. In it Br65 is bonded to Ti54, Ti49 and Ti50; H66 is bonded to Ti50, Ti51 and Ti62.", "eV": {"r²SCAN+rVV10": -4.22, "rev-vdW-DF2": -4.05, "RPBE": -3.42}}], "notes": ["rev-vdW-DF2's values are less sure, since the program warned of the surface before the step and the path's end (unconfirmed state, changed order).", "In rev-vdW-DF2 the atoms' moments differ much from r²SCAN+rVV10's in the surface before the step and the path's end.", "In RPBE the atoms' moments differ much from r²SCAN+rVV10's in the surface before the step and the path's end."], "states": {"about": "All of these are r²SCAN+rVV10's, unless a key names another method. An atom's number is its place in the cell, and a bonded neighbour is any atom within about 1.3 times the sum of the covalent radii, which at a saddle can be a mere contact. Energies count from the surface before the step, with any arriving gas far away. Stiff vibrations are the harmonic ones above 1300 cm⁻¹, of the atoms around the reacting bonds alone. Bader's charges are left out where their basins were doubtful, and on a slab with covalent bonds between like atoms, where their signs can mislead. Löwdin's are on another scale, and are too positive by the electrons that their orbitals miss, as their mean shows. Atoms' moments are Hirshfeld's. Where a molecule has no bound empty level, its LUMO is a state of its box. A d band's centre is taken from 10 eV below the Fermi level to 5 eV above. The dipole is the whole cell's, and is positive where its positive end is on top.", "in_order": [{"state": "the surface before the step", "is": "a minimum", "bonded_neighbours_Å": {"Ti49": "9 Ti at 2.77 to 2.93", "Ti50": "9 Ti at 2.77 to 2.93"}, "loewdin_charges_e": {"Ti49": 0.2, "Ti50": 0.2, "mean of all atoms": 0.18}, "moments_muB": {"cell": 0.58, "Ti49": -1.5, "Ti50": -1.5}, "work_function_eV": 4.06, "d_band_centres_from_the_fermi_level_eV": {"Ti49": 1.01, "Ti50": 1.01}, "cell's_moment_by_method_muB": {"r²SCAN+rVV10": 0.6, "rev-vdW-DF2": 13.9, "RPBE": 1.9}, "dipole_e_Å": 0.01}, {"state": "the arriving gas", "is": "a molecule of HBr", "lengths_Å": {"Br65–H66": 1.42}, "stiff_vibrations_per_cm": [2637], "bonded_neighbours_Å": {"Br65": "H66 1.42", "H66": "Br65 1.42"}, "bader_charges_e": {"Br65": -0.13, "H66": 0.13}, "loewdin_charges_e": {"Br65": -0.14, "H66": 0.22, "mean of all atoms": 0.04}, "homo_lumo_gap_eV": {"r²SCAN+rVV10": 6.8}}, {"state": "the path's start", "is": "no minimum, but the point from which DFT's free relaxation began, as the potential's search placed it", "energy_eV": -0.23, "lengths_Å": {"Br65–H66": 1.44, "Ti49–Br65": 4.47, "Ti50–H66": 3.23}}, {"state": "the path's end", "is": "a minimum", "energy_eV": -3.79, "lengths_Å": {"Br65–H66": 2.65, "Ti49–Br65": 2.75, "Ti50–H66": 1.97}, "stiff_vibrations_per_cm": [1448], "bonded_neighbours_Å": {"Ti49": "H66 1.97, Br65 2.75, 9 Ti at 2.81 to 3.04", "Ti50": "H66 1.97, Br65 2.75, 9 Ti at 2.81 to 3.04", "Br65": "Ti61 2.59, Ti49 2.75, Ti50 2.75", "H66": "Ti54 1.85, Ti50 1.97, Ti49 1.97"}, "loewdin_charges_e": {"Ti49": 0.36, "Ti50": 0.36, "Br65": -0.3, "H66": -0.32, "mean of all atoms": 0.17}, "moments_muB": {"cell": 2.5, "Ti49": -1.19, "Ti50": -1.19, "Br65": -0.14, "H66": -0.05}, "work_function_eV": 4.1, "dipole_e_Å": -0.01, "other_bonds_since_the_reactants": "Ti49–H66, Ti50–Br65, Ti54–H66 and Ti61–Br65 formed"}]}, "structures": {"about": "Positions in Å of the reacting groups and the atoms that hold them, with the vacuum along +z. The minima and saddles are r²SCAN+rVV10's. The slab is periodic in its plane, so two bonded atoms may be printed a cell apart.", "the path's start": "Ti49 1.46 0.85 12.99; Ti50 0.00 3.38 12.99; Ti54 2.92 3.38 12.98; Ti61 -1.46 0.84 12.98; Br65 0.56 2.13 17.17; H66 1.09 2.34 15.85", "the path's end": "Ti49 1.47 0.92 13.16; Ti50 0.06 3.35 13.16; Ti54 2.98 3.41 12.87; Ti61 -1.56 0.79 12.95; Br65 -0.36 1.48 15.14; H66 1.72 2.68 14.01"}, "notes_on_the_results": {"doubts": ["This slab's lowest state is magnetic in r²SCAN+rVV10, and more weakly so in RPBE, which wasn't checked against a measurement.", "The program warned of the lowest product in rev-vdW-DF2 (unconfirmed state)."]}, "run_times": ["search for the step's paths with the learned potential PET-MAD and D3(BJ) (66 atoms): 308 s on 16 vCPUs (AMD EPYC).", "starts for a second search with the learned potential PET-MAD and D3(BJ) (66 atoms): 107 s on 8 vCPUs (Intel Xeon).", "searches for saddles and their ends with a learned potential, and not DFT (66 atoms): 8 s on one shared H100.", "r²SCAN+rVV10 relaxation, with the learned potential PET-MAD choosing the steps, 4 runs (64 to 66 atoms): 344 to 584 s each on 32 vCPUs (AMD EPYC 9755, Intel Xeon, Intel Xeon 6975P-C).", "r²SCAN+rVV10 single point, with a search for lower electronic states, 6 runs (64 to 66 atoms): 252 to 582 s each on 32 vCPUs (AMD EPYC 9755, Intel Xeon, Intel Xeon 6975P-C).", "r²SCAN+rVV10 relaxation of a molecule in the DFT code, with the learned potential PET-MAD choosing the steps (2 atoms): 11 s on 8 vCPUs (AMD EPYC).", "r²SCAN+rVV10 single point of a molecule in the DFT code, with a search for lower electronic states (2 atoms): 13 s on 8 vCPUs (AMD EPYC).", "r²SCAN+rVV10 search for saddles and their ends in the DFT code, with the learned potential PET-MAD choosing the steps (66 atoms): 2,305 s on 32 vCPUs (Intel Xeon).", "rev-vdW-DF2 single point, with a search for lower electronic states, 3 runs (64 to 66 atoms): 445 to 982 s each on 32 vCPUs (AMD EPYC 9755, Intel Xeon).", "RPBE single point, with a search for lower electronic states, 3 runs (64 to 66 atoms): 200 to 346 s each on 32 vCPUs (AMD EPYC 9755, Intel Xeon).", "rev-vdW-DF2 single point of a molecule in the DFT code, with a search for lower electronic states (2 atoms): 11 s on 8 vCPUs (AMD EPYC).", "RPBE single point of a molecule in the DFT code, with a search for lower electronic states (2 atoms): 6 s on 8 vCPUs (AMD EPYC).", "r²SCAN+rVV10 force constants by finite differences in the DFT code, 2 runs (64 to 66 atoms): 613 to 1,408 s each on 32 vCPUs (AMD EPYC 9755, Intel Xeon).", "r²SCAN+rVV10 force constants by finite differences in the DFT code (2 atoms): 19 s on 8 vCPUs (AMD EPYC)."]}